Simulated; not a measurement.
{"formula": "K3Ni2F7", "space_group": "I4/mmm", "property": "phonon spectrum", "method": {"name": "harmonic phonons by finite displacements in r²SCAN+U", "program": "The DFT code for the forces and phonopy 4.13 for the interpolation, with our own scripts for the force constants and sums", "known_error": "In our tests of r²SCAN on magnetic insulators, mostly with a U, the highest optical frequency at Γ, without any longitudinal shift, was typically 1% from the measured one and at worst 35% (17 crystals), and the entropy, which lacks the spins' part, up to 22% too low (4)."}, "notes": ["The force constants are from frozen waves at 5 distinct wavevectors, on a superlattice that is at least 8 Å across.", "Its magnetic state has less symmetry than its space group, as has any distortion that comes with it, which can split modes, and where it makes two kinds of one named point, the softer is listed.", "The LO–TO splitting is from Born charges and ε∞ found by perturbation theory with PBEsol+U, on the crystal as relaxed in PBEsol+U, with a U of 6.2 eV on Ni, so the longitudinal modes and the highest frequency are less sure than the rest.", "The optical frequencies at Γ are without the shift of the longitudinal modes.", "On a superlattice under 10 Å across the displacements may be off by 5% or more, since it has few of the long waves on which they rest.", "The sums over the modes are given whether or not the crystal survives to each temperature, and leave out anharmonicity, thermal expansion and the spins' part.", "An instability between the calculated wavevectors could be missed, as could a weak one to a uniform strain.", "The Debye temperature is that of a Debye spectrum with the same mean frequency, and can lie far from the usual one, which rests on the sound waves.", "The dispersion's lines are in the reciprocal axes of the conventional cell, and run from Γ up to the wave that doubles the primitive cell. A point with * is interpolated, which is least sure for the lowest branches, and can make a real mode imaginary. At ζ = 0 the longitudinal modes have their shift for that direction. On a superlattice under 10 Å across, a low mode with * can be off by half or more, as one was in our test of HfVGe. The moments make some equivalent directions unlike. Each line is only one of those, and its indices don't say which.", "Wavevectors q are in the reciprocal axes of the conventional cell.", "The remaining notes are on the crystal's structure and ground state.", "In our tests on five chlorides and bromides, the gap in r²SCAN with a U was up to 1.5 eV too narrow. We have tested no fluoride, whose gap may be several eV too narrow.", "r²SCAN+U can choose the wrong magnetic order, or give one to a crystal that really has none."], "values": {"has_imaginary_modes": false, "highest_frequency_cm-1": 532, "optical_frequencies_at_gamma_cm-1": [69, 69, 107, 107, 133, 133, 135, 135, 147, 157, 166, 166, 170, 174, 174, 189, 195, 195, 203, 206, 235, 235, 242, 242, 270, 301, 387, 430, 447, 447, 448, 448, 459], "highest_longitudinal_frequency_at_gamma_cm-1": 513, "frequencies_at_zone_boundary_cm-1": {"q = (0, 0, 1)": [30, 30, 55, 55, 75, 104, 113, 113, 129, 129, 137, 137, 164, 169, 169, 171, 171, 181, 195, 195, 203, 206, 211, 235, 235, 242, 242, 294, 302, 410, 447, 447, 448, 448, 453, 495], "q = (1/2, 1/2, 0)": [89, 93, 99, 100, 119, 123, 124, 127, 128, 135, 136, 144, 145, 146, 153, 178, 179, 186, 221, 222, 225, 247, 249, 262, 271, 290, 292, 301, 302, 343, 372, 372, 372, 405, 519, 532], "q = (1/2, 0, 1/2)": [95, 104, 104, 108, 110, 115, 115, 123, 126, 136, 139, 145, 166, 169, 173, 185, 195, 196, 196, 196, 205, 207, 222, 238, 240, 262, 265, 316, 332, 352, 378, 407, 445, 446, 484, 501]}, "dispersion_cm-1": {"(ζ, 0, 0)": {"ζ = 0": [0, 0, 0, 69, 69, 107, 107, 133, 133, 135, 147, 157, 158, 166, 170, 172, 174, 174, 189, 195, 195, 203, 206, 235, 235, 242, 270, 292, 301, 387, 430, 447, 447, 448, 459, 513], "ζ = 1/2*": [96, 103, 104, 108, 108, 115, 118, 123, 125, 137, 138, 146, 164, 171, 173, 184, 195, 196, 196, 196, 205, 207, 222, 236, 241, 261, 265, 315, 333, 352, 378, 407, 445, 446, 484, 501], "ζ = 1": [30, 30, 55, 55, 75, 104, 113, 113, 129, 129, 137, 137, 164, 169, 169, 171, 171, 181, 195, 195, 203, 206, 211, 235, 235, 242, 242, 294, 302, 410, 447, 447, 448, 448, 453, 495]}, "(ζ, ζ, 0)": {"ζ = 0": [0, 0, 0, 69, 69, 107, 107, 133, 133, 135, 147, 157, 158, 166, 170, 172, 174, 174, 189, 195, 195, 203, 206, 235, 235, 242, 270, 292, 301, 387, 430, 447, 447, 448, 459, 513], "ζ = 1/4*": [79, 92, 102, 115, 116, 122, 127, 132, 137, 140, 144, 147, 150, 160, 162, 168, 175, 184, 205, 211, 212, 218, 232, 245, 245, 259, 277, 277, 303, 358, 393, 409, 416, 416, 517, 520], "ζ = 1/2": [89, 93, 99, 100, 119, 123, 124, 127, 128, 135, 136, 144, 145, 146, 153, 178, 179, 186, 221, 222, 225, 247, 249, 262, 271, 290, 292, 301, 302, 343, 372, 372, 372, 405, 519, 532]}, "(0, 0, ζ)": {"ζ = 0": [0, 0, 0, 69, 69, 107, 107, 133, 133, 135, 135, 147, 164, 166, 166, 174, 174, 189, 190, 195, 195, 203, 206, 235, 235, 242, 242, 291, 301, 430, 432, 447, 447, 448, 448, 497], "ζ = 1/2*": [19, 19, 44, 63, 63, 110, 110, 129, 131, 131, 136, 136, 167, 167, 167, 173, 173, 179, 195, 195, 203, 204, 206, 235, 235, 242, 242, 292, 301, 416, 446, 447, 447, 448, 448, 496], "ζ = 1": [30, 30, 55, 55, 75, 104, 113, 113, 129, 129, 137, 137, 164, 169, 169, 171, 171, 181, 195, 195, 203, 206, 211, 235, 235, 242, 242, 294, 302, 410, 447, 447, 448, 448, 453, 495]}}, "density_of_states": {"bin_width_cm-1": 40, "percent_of_modes": [0, 2, 13, 23, 15, 12, 9, 6, 2, 5, 6, 2, 5, 1]}, "mean_frequency_cm-1": 226, "mean_frequency_by_element_cm-1": {"K": 136, "Ni": 242, "F": 260}, "debye_temperature_of_the_mean_frequency_K": 434, "widest_gap_cm-1": 10, "branch_groups": [{"branches": 29, "range_cm-1": [0, 333], "kinetic_energy_percent": {"F": 52, "K": 31, "Ni": 17}}, {"branches": 7, "range_cm-1": [343, 532], "kinetic_energy_percent": {"F": 86, "Ni": 14}}], "zero_point_energy_meV_per_atom": 42.0, "vibrational_free_energy_meV_per_atom": {"50 K": 42, "100 K": 39, "200 K": 25, "298 K": 1, "600 K": -113, "1000 K": -323}, "vibrational_entropy_J_per_K_mol_atoms": {"50 K": 1.8, "100 K": 7.7, "200 K": 19.1, "298 K": 27.5, "600 K": 43.9, "1000 K": 56.4}, "isochoric_heat_capacity_J_per_K_mol_atoms": {"50 K": 4.8, "100 K": 12.6, "200 K": 19.7, "298 K": 22.2, "600 K": 24.2, "1000 K": 24.7}, "isochoric_specific_heat_at_298_K_J_per_g_K": 0.725, "mean_on_site_force_constant_N_per_m": {"K": 46, "Ni": 241, "F": 93}, "rms_displacement_along_one_axis_at_298_K_Å": {"K": 0.115, "Ni": 0.074, "F": 0.114}, "rms_displacement_along_one_axis_at_0_K_Å": {"K": 0.059, "Ni": 0.039, "F": 0.066}, "rms_displacement_by_axis_at_298_K_Å": {"K": {"c": 0.105, "perpendicular to c": 0.119}, "Ni": {"c": 0.078, "perpendicular to c": 0.073}, "F": {"c": 0.11, "perpendicular to c": 0.115}}}, "structure": {"cell": {"a": 4.015, "c": 21.018}, "sites": [["K", "2a", 0, 0, 0], ["K", "4e", 0, 0, 0.1845], ["Ni", "4e", 0, 0, 0.4038], ["F", "2b", 0, 0, 0.5], ["F", "4e", 0, 0, 0.3089], ["F", "8g", 0, 0.5, 0.095]], "relaxed_in": "r²SCAN+U (U = 2.4 eV on Ni)", "starting_structure": "a calculated one from the Materials Project"}, "ground_state": {"method": "r²SCAN+U", "program": "dft", "energy_above_hull_meV_per_atom": 0, "magnetic_order": "antiferromagnetic"}, "notes_on_the_results": {"notes": ["The zone's boundary is listed only where a wave doubles the cell. The softest mode there has 37% of its kinetic energy on F, 35% on Ni and 29% on K, and moves the atoms mostly perpendicular to c.", "The forces are those of its calculated antiferromagnetic order at 0 K."]}, "run_times": {"this_property": ["r²SCAN+U single point (24 atoms, 36 k-points, spin-polarised): 31 s on 4 vCPUs (AMD EPYC).", "r²SCAN+U single point, 53 runs (spin-polarised): from 10 s (24 atoms, 36 k-points) to 35 s (48 atoms, 18 k-points) on 16 vCPUs (AMD EPYC), summing to 20 min.", "PBEsol+U single point (24 atoms, 32 k-points, spin-polarised): 16 s on 4 vCPUs (AMD EPYC).", "PBEsol+U single point (24 atoms, 160 k-points, spin-polarised): 16 s on 16 vCPUs (AMD EPYC).", "PBEsol+U relaxation (24 atoms, 32 k-points, spin-polarised, 5 steps): 12 s on 16 vCPUs (AMD EPYC).", "PBEsol+U single point with band energies, 3 runs (24 atoms, 160 k-points, spin-polarised): from 20 s (bands at 15 k-points) to 27 s (bands at 64 k-points) on 16 vCPUs (AMD EPYC), summing to 68 s.", "PBEsol+U DFPT permittivity and Born charges with their ground state (24 atoms, 36 k-points, spin-polarised): 3.0 min on 16 vCPUs (AMD EPYC).", "phonopy, phonon spectrum and thermal properties from given force constants (12 atoms): 4 s on 4 vCPUs (AMD EPYC).", "phonopy, phonon density of states from given force constants (12 atoms): 4 s on 4 vCPUs (AMD EPYC).", "phonopy, phonon dispersion from given force constants (12 atoms): 2 s on 4 vCPUs (AMD EPYC).", "Together these used 6.6 vCPU-hours."]}}